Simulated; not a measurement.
{"series": "Ions by the loss of F from straight perfluoroalkanes, in the gas", "what_changes": "the number of carbons", "about": "These values are gathered from the members' own records, and the series may have further members that aren't given here. A pair of members is compared in the methods that have both. The methods disagree on it if two put it in opposite orders, each by more than any stated margin, and it's otherwise too close to tell if one is within that margin. Signs are counted likewise. A percentage is null where the mean size is within the margin. Agreement between methods doesn't show that they're right.", "quantities": [{"quantity": "the threshold at 0 K of dissociative attachment, with the electron on what is lost, in eV", "methods_and_checks": ["A threshold is the least energy that an electron has to bring for the parts at rest, with no barrier or resonance calculated, and a negative one means that the step gives out energy. Single points in PySCF, in a triple-zeta basis with diffuse functions (quadruple zeta for CCSD(T)), on ωB97X-D3(BJ) structures, with a shared spin–orbit shift and, unless the value is vertical, zero-point energy. A member may never have been made. Each ion has the lowest form that any start reached. Other isomers weren't searched for, and may lie lower. Thresholds of attachment aren't checked against measurements."], "members": [{"member": "e⁻ + CF4 → CF3 + F⁻", "ωB97M-V": 2.26, "PBE0-D3(BJ)": 2.18, "r²SCAN-D4": 2.11, "B2GP-PLYP-D3(BJ)": 2.07, "CCSD(T)": 2.22}, {"member": "e⁻ + C2F6 → C2F5 + F⁻", "ωB97M-V": 2.04, "PBE0-D3(BJ)": 1.96, "r²SCAN-D4": 1.92, "B2GP-PLYP-D3(BJ)": 1.88, "CCSD(T)": 2.03}, {"member": "e⁻ + C3F8 → i-C3F7 + F⁻", "ωB97M-V": 1.66, "PBE0-D3(BJ)": 1.58, "r²SCAN-D4": 1.54, "B2GP-PLYP-D3(BJ)": 1.53}, {"member": "e⁻ + C3F8 → n-C3F7 + F⁻", "ωB97M-V": 1.99, "PBE0-D3(BJ)": 1.9, "r²SCAN-D4": 1.86, "B2GP-PLYP-D3(BJ)": 1.83}, {"member": "e⁻ + C4F10 → CF3CFCF2CF3 + F⁻", "ωB97M-V": 1.58, "PBE0-D3(BJ)": 1.48, "r²SCAN-D4": 1.45, "B2GP-PLYP-D3(BJ)": 1.44}, {"member": "e⁻ + C4F10 → n-C4F9 + F⁻", "ωB97M-V": 1.98, "PBE0-D3(BJ)": 1.88, "r²SCAN-D4": 1.85, "B2GP-PLYP-D3(BJ)": 1.81}, {"member": "e⁻ + C5F12 → CF3CF2CF2CF2CF2 + F⁻", "ωB97M-V": 1.98, "PBE0-D3(BJ)": 1.89, "r²SCAN-D4": 1.85, "B2GP-PLYP-D3(BJ)": 1.82}, {"member": "e⁻ + C5F12 → CF3CF2CFCF2CF3 + F⁻", "ωB97M-V": 1.5, "PBE0-D3(BJ)": 1.39, "r²SCAN-D4": 1.38, "B2GP-PLYP-D3(BJ)": 1.36}, {"member": "e⁻ + C5F12 → CF3CFCF2CF2CF3 + F⁻", "ωB97M-V": 1.58, "PBE0-D3(BJ)": 1.48, "r²SCAN-D4": 1.45, "B2GP-PLYP-D3(BJ)": 1.45}, {"member": "e⁻ + C6F14 → CF3CF2CF2CF2CF2CF2 + F⁻", "ωB97M-V": 1.98, "PBE0-D3(BJ)": 1.88, "r²SCAN-D4": 1.85, "B2GP-PLYP-D3(BJ)": 1.81}, {"member": "e⁻ + C6F14 → CF3CF2CFCF2CF2CF3 + F⁻", "ωB97M-V": 1.49, "PBE0-D3(BJ)": 1.39, "r²SCAN-D4": 1.37, "B2GP-PLYP-D3(BJ)": 1.36}, {"member": "e⁻ + C6F14 → CF3CFCF2CF2CF2CF3 + F⁻", "ωB97M-V": 1.57, "PBE0-D3(BJ)": 1.47, "r²SCAN-D4": 1.45, "B2GP-PLYP-D3(BJ)": 1.43}], "agreement": {"margin": 0.05, "all methods": {"on_each_member's_sign": {"agree": 12, "disagree": 0}, "on_each_pair's_order": {"agree": 55, "disagree": 0, "too_close_to_tell": 11}}, "PBE0-D3(BJ) against ωB97M-V": {"on_each_member's_sign": {"agree": 12, "disagree": 0}, "on_each_pair's_order": {"agree": 55, "disagree": 0, "too_close_to_tell": 11}, "mean_difference": -0.0942, "mean_absolute_difference_as_percent_of_the_mean_size": 5.2, "mean_absolute_difference_in_changes_between_members_as_percent_of_their_mean_size": 3.7}, "r²SCAN-D4 against ωB97M-V": {"on_each_member's_sign": {"agree": 12, "disagree": 0}, "on_each_pair's_order": {"agree": 55, "disagree": 0, "too_close_to_tell": 11}, "mean_difference": -0.127, "mean_absolute_difference_as_percent_of_the_mean_size": 7.1, "mean_absolute_difference_in_changes_between_members_as_percent_of_their_mean_size": 2.9}, "B2GP-PLYP-D3(BJ) against ωB97M-V": {"on_each_member's_sign": {"agree": 12, "disagree": 0}, "on_each_pair's_order": {"agree": 55, "disagree": 0, "too_close_to_tell": 11}, "mean_difference": -0.152, "mean_absolute_difference_as_percent_of_the_mean_size": 8.4, "mean_absolute_difference_in_changes_between_members_as_percent_of_their_mean_size": 7.5}, "CCSD(T) against ωB97M-V": {"on_each_member's_sign": {"agree": 2, "disagree": 0}, "on_each_pair's_order": {"agree": 1, "disagree": 0}, "mean_difference": -0.025, "mean_absolute_difference_as_percent_of_the_mean_size": 1.2, "mean_absolute_difference_in_changes_between_members_as_percent_of_their_mean_size": 13.6}}}, {"quantity": "the threshold at 0 K of dissociative ionisation, in eV", "methods_and_checks": ["A threshold is the least energy that an electron has to bring for the parts at rest, with no barrier or resonance calculated, and a negative one means that the step gives out energy. Single points in PySCF, in a triple-zeta basis with diffuse functions (quadruple zeta for CCSD(T)), on ωB97X-D3(BJ) structures, with a shared spin–orbit shift and, unless the value is vertical, zero-point energy. A member may never have been made. Each ion has the lowest form that any start reached. Other isomers weren't searched for, and may lie lower. The check that follows covers only the members that are marked as within it. On 16 measured thresholds of dissociative ionisation (of halomethanes, three hydrides and three carbonyls), ωB97M-V is off by a mean of 0.25 eV (2.1%), which passes the limit of 3% that was set beforehand, as do its trends."], "members": [{"member": "e⁻ + CF4 → CF3⁺ + F + 2 e⁻", "note": "It's within the check.", "ωB97M-V": 14.51, "PBE0-D3(BJ)": 14.48, "r²SCAN-D4": 14.51, "B2GP-PLYP-D3(BJ)": 14.5, "CCSD(T)": 14.6}, {"member": "e⁻ + C2F6 → C2F5⁺ + F + 2 e⁻", "note": "It's within the check.", "ωB97M-V": 14.52, "PBE0-D3(BJ)": 14.48, "r²SCAN-D4": 14.51, "B2GP-PLYP-D3(BJ)": 14.52, "CCSD(T)": 14.63}, {"member": "e⁻ + C3F8 → i-C3F7⁺ + F + 2 e⁻", "note": "It's within the check.", "ωB97M-V": 14.92, "PBE0-D3(BJ)": 14.84, "r²SCAN-D4": 14.85, "B2GP-PLYP-D3(BJ)": 14.93}, {"member": "e⁻ + C3F8 → n-C3F7⁺ + F + 2 e⁻", "note": "It's within the check.", "ωB97M-V": 14.37, "PBE0-D3(BJ)": 14.3, "r²SCAN-D4": 14.33, "B2GP-PLYP-D3(BJ)": 14.37}, {"member": "e⁻ + C4F10 → CF3CFCF2CF3⁺ (rearranged) + F + 2 e⁻", "note": "CF3CFCF2CF3⁺ has 1 stretched or broken C–F bond (2.40 Å) and 1 new C–F contact at a bonding distance (1.37 Å). So this value isn't comparable with an intact ion's.", "ωB97M-V": 14.28, "PBE0-D3(BJ)": 14.22, "r²SCAN-D4": 14.24, "B2GP-PLYP-D3(BJ)": 14.29}, {"member": "e⁻ + C4F10 → n-C4F9⁺ + F + 2 e⁻", "note": "It's within the check.", "ωB97M-V": 14.16, "PBE0-D3(BJ)": 14.1, "r²SCAN-D4": 14.09, "B2GP-PLYP-D3(BJ)": 14.18}, {"member": "e⁻ + C5F12 → CF3CF2CF2CF2CF2⁺ + F + 2 e⁻", "note": "It's within the check.", "ωB97M-V": 14.08, "PBE0-D3(BJ)": 14.0, "r²SCAN-D4": 13.99, "B2GP-PLYP-D3(BJ)": 14.1}, {"member": "e⁻ + C5F12 → CF3CF2CFCF2CF3⁺ (rearranged) + F + 2 e⁻", "note": "CF3CF2CFCF2CF3⁺ has 1 stretched or broken C–F bond (2.92 Å) and 1 new C–F contact at a bonding distance (1.34 Å). So this value isn't comparable with an intact ion's.", "ωB97M-V": 14.08, "PBE0-D3(BJ)": 14.01, "r²SCAN-D4": 13.99, "B2GP-PLYP-D3(BJ)": 14.1}, {"member": "e⁻ + C5F12 → CF3CFCF2CF2CF3⁺ (rearranged) + F + 2 e⁻", "note": "CF3CFCF2CF2CF3⁺ has 1 stretched or broken C–F bond (2.22 Å) and 1 new C–F contact at a bonding distance (1.40 Å). So this value isn't comparable with an intact ion's.", "ωB97M-V": 14.08, "PBE0-D3(BJ)": 14.0, "r²SCAN-D4": 13.99, "B2GP-PLYP-D3(BJ)": 14.09}, {"member": "e⁻ + C6F14 → CF3CF2CF2CF2CF2CF2⁺ + F + 2 e⁻", "note": "It's within the check.", "ωB97M-V": 14.13, "PBE0-D3(BJ)": 14.05, "r²SCAN-D4": 14.04, "B2GP-PLYP-D3(BJ)": 14.14}, {"member": "e⁻ + C6F14 → CF3CF2CFCF2CF2CF3⁺ (rearranged) + F + 2 e⁻", "note": "CF3CF2CFCF2CF2CF3⁺ has 1 stretched or broken C–F bond (2.21 Å) and 1 new C–F contact at a bonding distance (1.40 Å). So this value isn't comparable with an intact ion's.", "ωB97M-V": 14.05, "PBE0-D3(BJ)": 13.97, "r²SCAN-D4": 13.96, "B2GP-PLYP-D3(BJ)": 14.07}, {"member": "e⁻ + C6F14 → CF3CFCF2CF2CF2CF3⁺ (rearranged) + F + 2 e⁻", "note": "CF3CFCF2CF2CF2CF3⁺ has 1 stretched or broken C–F bond (2.31 Å) and 1 new C–F contact at a bonding distance (1.40 Å). So this value isn't comparable with an intact ion's.", "ωB97M-V": 14.22, "PBE0-D3(BJ)": 14.16, "r²SCAN-D4": 14.14, "B2GP-PLYP-D3(BJ)": 14.24}], "agreement": {"margin": 0.05, "all methods": {"on_each_member's_sign": {"agree": 12, "disagree": 0}, "on_each_pair's_order": {"agree": 53, "disagree": 0, "too_close_to_tell": 13}}, "PBE0-D3(BJ) against ωB97M-V": {"on_each_member's_sign": {"agree": 12, "disagree": 0}, "on_each_pair's_order": {"agree": 55, "disagree": 0, "too_close_to_tell": 11}, "mean_difference": -0.0658, "mean_absolute_difference_as_percent_of_the_mean_size": 0.5, "mean_absolute_difference_in_changes_between_members_as_percent_of_their_mean_size": 6.5}, "r²SCAN-D4 against ωB97M-V": {"on_each_member's_sign": {"agree": 12, "disagree": 0}, "on_each_pair's_order": {"agree": 54, "disagree": 0, "too_close_to_tell": 12}, "mean_difference": -0.0633, "mean_absolute_difference_as_percent_of_the_mean_size": 0.4, "mean_absolute_difference_in_changes_between_members_as_percent_of_their_mean_size": 12.9}, "B2GP-PLYP-D3(BJ) against ωB97M-V": {"on_each_member's_sign": {"agree": 12, "disagree": 0}, "on_each_pair's_order": {"agree": 54, "disagree": 0, "too_close_to_tell": 12}, "mean_difference": 0.0108, "mean_absolute_difference_as_percent_of_the_mean_size": 0.1, "mean_absolute_difference_in_changes_between_members_as_percent_of_their_mean_size": 3.9}, "CCSD(T) against ωB97M-V": {"on_each_member's_sign": {"agree": 2, "disagree": 0}, "on_each_pair's_order": {"agree": 0, "disagree": 0, "too_close_to_tell": 1}, "mean_difference": 0.1, "mean_absolute_difference_as_percent_of_the_mean_size": 0.7, "mean_absolute_difference_in_changes_between_members_as_percent_of_their_mean_size": null}}}, {"quantity": "the threshold at 0 K of dissociative attachment, with the electron on what remains, in eV", "methods_and_checks": ["A threshold is the least energy that an electron has to bring for the parts at rest, with no barrier or resonance calculated, and a negative one means that the step gives out energy. Single points in PySCF, in a triple-zeta basis with diffuse functions (quadruple zeta for CCSD(T)), on ωB97X-D3(BJ) structures, with a shared spin–orbit shift and, unless the value is vertical, zero-point energy. A member may never have been made. Each ion has the lowest form that any start reached. Other isomers weren't searched for, and may lie lower. Thresholds of attachment aren't checked against measurements."], "members": [{"member": "e⁻ + CF4 → CF3⁻ + F", "ωB97M-V": 3.76, "PBE0-D3(BJ)": 3.9, "r²SCAN-D4": 3.89, "B2GP-PLYP-D3(BJ)": 3.77, "CCSD(T)": 3.8}, {"member": "e⁻ + C2F6 → C2F5⁻ + F", "ωB97M-V": 3.44, "PBE0-D3(BJ)": 3.56, "r²SCAN-D4": 3.57, "B2GP-PLYP-D3(BJ)": 3.44, "CCSD(T)": 3.46}, {"member": "e⁻ + C3F8 → i-C3F7⁻ + F", "ωB97M-V": 2.42, "PBE0-D3(BJ)": 2.46, "r²SCAN-D4": 2.48, "B2GP-PLYP-D3(BJ)": 2.39}, {"member": "e⁻ + C3F8 → n-C3F7⁻ + F", "ωB97M-V": 3.29, "PBE0-D3(BJ)": 3.4, "r²SCAN-D4": 3.41, "B2GP-PLYP-D3(BJ)": 3.28}, {"member": "e⁻ + C4F10 → CF3CFCF2CF3⁻ + F", "ωB97M-V": 2.24, "PBE0-D3(BJ)": 2.26, "r²SCAN-D4": 2.28, "B2GP-PLYP-D3(BJ)": 2.2}, {"member": "e⁻ + C4F10 → n-C4F9⁻ + F", "ωB97M-V": 3.16, "PBE0-D3(BJ)": 3.27, "r²SCAN-D4": 3.29, "B2GP-PLYP-D3(BJ)": 3.16}, {"member": "e⁻ + C5F12 → CF3CF2CF2CF2CF2⁻ + F", "ωB97M-V": 3.14, "PBE0-D3(BJ)": 3.24, "r²SCAN-D4": 3.25, "B2GP-PLYP-D3(BJ)": 3.14}, {"member": "e⁻ + C5F12 → CF3CF2CFCF2CF3⁻ + F", "ωB97M-V": 2.07, "PBE0-D3(BJ)": 2.07, "r²SCAN-D4": 2.1, "B2GP-PLYP-D3(BJ)": 2.02}, {"member": "e⁻ + C5F12 → CF3CFCF2CF2CF3⁻ + F", "ωB97M-V": 2.12, "PBE0-D3(BJ)": 2.14, "r²SCAN-D4": 2.16, "B2GP-PLYP-D3(BJ)": 2.08}, {"member": "e⁻ + C6F14 → CF3CF2CF2CF2CF2CF2⁻ + F", "ωB97M-V": 3.13, "PBE0-D3(BJ)": 3.24, "r²SCAN-D4": 3.25, "B2GP-PLYP-D3(BJ)": 3.13}, {"member": "e⁻ + C6F14 → CF3CF2CFCF2CF2CF3⁻ + F", "ωB97M-V": 1.96, "PBE0-D3(BJ)": 1.97, "r²SCAN-D4": 1.99, "B2GP-PLYP-D3(BJ)": 1.91}, {"member": "e⁻ + C6F14 → CF3CFCF2CF2CF2CF3⁻ + F", "ωB97M-V": 2.09, "PBE0-D3(BJ)": 2.12, "r²SCAN-D4": 2.13, "B2GP-PLYP-D3(BJ)": 2.05}], "agreement": {"margin": 0.05, "all methods": {"on_each_member's_sign": {"agree": 12, "disagree": 0}, "on_each_pair's_order": {"agree": 60, "disagree": 0, "too_close_to_tell": 6}}, "PBE0-D3(BJ) against ωB97M-V": {"on_each_member's_sign": {"agree": 12, "disagree": 0}, "on_each_pair's_order": {"agree": 60, "disagree": 0, "too_close_to_tell": 6}, "mean_difference": 0.0675, "mean_absolute_difference_as_percent_of_the_mean_size": 2.5, "mean_absolute_difference_in_changes_between_members_as_percent_of_their_mean_size": 8.0}, "r²SCAN-D4 against ωB97M-V": {"on_each_member's_sign": {"agree": 12, "disagree": 0}, "on_each_pair's_order": {"agree": 60, "disagree": 0, "too_close_to_tell": 6}, "mean_difference": 0.0817, "mean_absolute_difference_as_percent_of_the_mean_size": 3.0, "mean_absolute_difference_in_changes_between_members_as_percent_of_their_mean_size": 6.8}, "B2GP-PLYP-D3(BJ) against ωB97M-V": {"on_each_member's_sign": {"agree": 12, "disagree": 0}, "on_each_pair's_order": {"agree": 60, "disagree": 0, "too_close_to_tell": 6}, "mean_difference": -0.0208, "mean_absolute_difference_as_percent_of_the_mean_size": 0.8, "mean_absolute_difference_in_changes_between_members_as_percent_of_their_mean_size": 3.5}, "CCSD(T) against ωB97M-V": {"on_each_member's_sign": {"agree": 2, "disagree": 0}, "on_each_pair's_order": {"agree": 1, "disagree": 0}, "mean_difference": 0.03, "mean_absolute_difference_as_percent_of_the_mean_size": 0.8, "mean_absolute_difference_in_changes_between_members_as_percent_of_their_mean_size": 6.3}}}]}